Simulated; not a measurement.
{"property": "adsorption energy", "adsorbate": "N", "adsorbate_name": "nitrogen atom", "adsorbate_formula": "N", "surface": "bare tetragonal W₂N(001), of the β-Mo₂N type", "series": ["Adsorption of single atoms on bare tetragonal W₂N(001), of the β-Mo₂N type, changing the element", "Adsorption of NHx on bare tetragonal W₂N(001), of the β-Mo₂N type, changing the number of H", "Adsorption of N on the bare (100) faces of cubic nitrides and carbides, changing the compound"], "definition": "The energy of the slab with one adsorbate, less those of the relaxed clean slab and the free adsorbate, so that a negative one means binding. It has no zero-point, thermal or spin–orbit term.", "method": "Plane-wave PAW DFT, with a dipole correction and Gaussian smearing of 0.2 eV, extrapolated to none. r²SCAN+rVV10 relaxed the slabs at a cutoff of 570 eV with a shifted 2×2 mesh, and their energies are single points with a Γ-centred 3×3 mesh. rev-vdW-DF2, vdW-DF2 and RPBE each relaxed the lowest structure and its references again, with no search of its own (so a looser form may be lower in it) and with the slab scaled to its own lattice, at 510 eV (570 for vdW-DF2). The free adsorbate is in a box, at Γ with 0.01 eV of smearing. The DFT code's cutoffs are the middle of a smooth edge, and its single points have its search for lower electronic states. The slab's runs have no spin, and that with the adsorbate was tested for a magnetic state.", "slab": "The slab was cut from the bulk crystal, with 4 atomic layers. The lowest 2 are held at the bulk's places. The best arrangements from annealing with the learned potential PET-MAD-S were at most 0.01 eV lower in DFT. Its cell has 64 W and 32 N, and one adsorbate on one side, which is 0.68 per nm².", "search": "The learned potential PET-MAD with D3 and another learned potential proposed poses from 128 starts and 8 further moves. DFT took a few steps in 6 trials, and went on to relax 2. The search didn't look for reactions with the surface or for sites beneath it, which may lie lower. Starts were put in contact, so a barrier may lie between the gas and a structure here.", "known_errors": "Against 5 measured energies of small molecules on RuO₂, IrO₂ and TiN, r²SCAN+rVV10 failed our check. It missed them by 0.47 eV on average (41% of their mean), mostly binding too strongly. The other methods' errors in the energies were 31% in rev-vdW-DF2, 17% in vdW-DF2 and 36% in RPBE. Against the RPA on its own structures, on Cu, Ru, Mo and TiN, r²SCAN+rVV10 bound molecules more strongly by 0.42 eV on average (44%, in 38 cases), and atoms and radicals by 0.45 eV (12%, in 17). rev-vdW-DF2 did so by 21% and 13%. In 70 random cases, two searches that were at least as thorough as this one differed by over 0.05 eV in five (by up to 1.2 eV, or about 50%), and in a sixth only one of them found a minimum with the molecule whole. So a lower structure is missed in a few per cent or more. In 25 cases, 1.3 to 2 times the area moved the energy by 0.02 eV on average (1%), and 0.19 at most. On ten metallic faces two more held layers moved CO's and O's energies by 0.06 eV on average (2%), and by 0.13 at most.", "notes": ["This ordered crystal is a model of the cubic phase, whose N atoms are disordered.", "The energies here count from a higher, metastable form."], "adsorption_energy_eV": {"r²SCAN+rVV10": -5.86, "rev-vdW-DF2": -6.1, "vdW-DF2": -5.81, "RPBE": -5.61}, "the_same_from_half_of_N2_eV": {"r²SCAN+rVV10": -1.07, "rev-vdW-DF2": -0.94, "RPBE": -0.54}, "in_r²SCAN+rVV10": {"geometry": {"about": "A bond here is a distance within 0.4 Å of the sum of two covalent radii, or 0.3 Å with H.", "binding": "It is bonded to 3 W of the surface, in a hollow with no atom of the next layer beneath it.", "bonds_to_the_surface": {"adsorbate N to surface W (which had 2 N among its neighbours)": {"ang": [1.96], "bond_index_ICOBI": [0.98]}, "adsorbate N to surface W (which had 3 N among its neighbours)": {"ang": [2.17, 2.17], "bond_index_ICOBI": [0.64, 0.64]}}, "height_of_its_lowest_N_over_the_outermost_N_and_W_ang": 0.89, "largest_move_in_the_slab_but_for_H_ang": {"W": 0.3}, "shortest_distance_to_its_periodic_images_ang": 12.1}, "parts_of_the_energy_eV": {"straining_the_slab": 0.63, "joining_the_two_in_those_shapes": -6.49}, "rVV10's_term_within_the_whole_eV": -0.12, "bader_charges_e": {"net_on_the_adsorbate's_atoms": -1.31, "at_its_closest_bonds_before_and_after": {"surface W (which had 2 N among its neighbours)": [0.65, 1.04], "surface W (which had 3 N among its neighbours)": [1.0, 1.28]}}, "work_function_clean_and_covered_eV": [3.88, 3.94], "d_band_centre_of_the_clean_site_from_the_fermi_level_eV": {"W": -0.26}, "moments_muB": {"free_adsorbate": 3.0, "clean_slab": 0.0, "slab_with_the_adsorbate": 0.0, "of_which_on_the_adsorbate_by_hirshfeld": 0.0}, "vibrations": {"about": "Harmonic and unscaled. The slab is fixed. Modes against the surface are rough, and those under 100 cm⁻¹ aren't listed.", "adsorbed_per_cm": [555, 368, 320], "change_of_zero_point_energy_on_adsorption_eV": 0.08}, "structure": {"about": "In Å, from the slab's nearest atom, with z along the outward normal.", "cell_ang": [[12.103, 0.0, 0.0], [0.0, 12.103, 0.0], [0.0, 0.0, 23.0]], "adsorbate": ["N -1.15 -1.15 1.10"], "nearest_atoms_of_the_slab": ["W 0.00 0.00 0.00", "W -0.22 -2.83 0.10", "W -2.83 -0.22 0.10", "N 1.61 -1.50 0.27", "N -1.50 1.61 0.28", "W -3.03 -3.03 -0.08", "W -1.52 -1.52 -1.80", "N -1.53 -4.54 0.34", "N -4.54 -1.53 0.34", "N 0.06 -3.00 -1.93", "N -3.00 0.06 -1.93"]}}, "as_the_other_functionals_relaxed_it": {"rev-vdW-DF2": {"lattice_longer_by_percent": 0.4, "bond_from_its_N_to_W_ang": 1.98}, "vdW-DF2": {"lattice_longer_by_percent": 2.9, "bond_from_its_N_to_W_ang": 1.99}, "RPBE": {"lattice_longer_by_percent": 1.2, "bond_from_its_N_to_W_ang": 1.98}}, "orbital_levels_from_the_vacuum_eV": {"about": "An empty level within 1.2 eV of the vacuum is left out.", "r²SCAN+rVV10": {"free_adsorbate": {"highest_filled": -8.85, "lowest_empty": -3.11}}}, "runs_below": "They are those on the slab with its adsorbate, and any that ran out of memory. The references' had like inputs, and are left out with their warnings. The first steps were stopped after six on purpose, which the DFT code can call a failure.", "run_times": ["relaxations with a learned potential, and not DFT (97 atoms): 8 s on one shared H100.", "search for poses with the learned potential PET-MAD-S 1.6.0 and D3 (97 atoms): 471 s on 16 vCPUs (Intel Xeon).", "r²SCAN+rVV10 first steps from several poses in the DFT code, 2 runs (97 atoms): 307 to 853 s each on 8 vCPUs (AMD EPYC).", "r²SCAN+rVV10 relaxation (97 atoms): 545 s on 8 vCPUs (Intel Xeon).", "r²SCAN+rVV10 forces at displaced structures, for vibrations, in the DFT code (97 atoms): 649 s on 8 vCPUs (Intel Xeon).", "r²SCAN+rVV10 single point (97 atoms): 1,997 s on 32 vCPUs (AMD EPYC).", "rev-vdW-DF2 relaxation (97 atoms): 308 s on 8 vCPUs (Intel Xeon).", "rev-vdW-DF2 single point (97 atoms): 81 s on 16 vCPUs (Intel Xeon).", "vdW-DF2 relaxation (97 atoms): 188 s on 8 vCPUs (AMD EPYC).", "vdW-DF2 single point (97 atoms): 94 s on 16 vCPUs (AMD EPYC).", "RPBE relaxation (97 atoms): 138 s on 8 vCPUs (Intel Xeon).", "RPBE single point (97 atoms): 94 s on 16 vCPUs (Intel Xeon)."]}